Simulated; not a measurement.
{"series": "A radical breaks one of a surface atom's bonds (the etchant: H; the surface: Ge(111), with one X on each top Ge atom; the site: 1; the bond: to *Ge (a back bond); the atom's end groups: X; the atom's bonds to the solid: 3; the atom that the radical attacks: the reacting one)", "what_changes": "the halogen X", "about": "These values are gathered from the members' own records, and the series may have further members that aren't given here. A pair of members is compared in the methods that have both. The methods disagree on it if two put it in opposite orders, each by more than any stated margin, and it's otherwise too close to tell if one is within that margin. Signs are counted likewise. A percentage is null where the mean size is within the margin. Agreement between methods doesn't show that they're right.", "quantities": [{"quantity": "the largest rise on the whole way from the reactants to the products, any desorption included, in eV", "methods_and_checks": ["Plane-wave PAW DFT on slabs in VASP 6.6.1, with no zero-point terms. A learned potential proposed the structures, r²SCAN+rVV10 converged them, and any other method is a single point on those. For five abstractions of H from silanes and germane by H or Br atoms in the gas, whose measured activation energies are 0.03 to 0.22 eV, r²SCAN+rVV10 and HSE06-D3(BJ) gave no barrier, and CCSD(T) on r²SCAN+rVV10's paths was 67% too low, so all missed our mark. The highest step of one atom's removal didn't predict the measured activation energies of eight whole etches of Si and SiO₂, and missed our mark. Three of those, all by halogens or their atoms, had a stage for which no path to a stable product was found, and the other five were off by 0.8 eV on average (about 80%). These checks, and any counts of repeated searches, are from calculations in our DFT code, another code. The quickest 26 of 28 steps that were searched afresh in both codes had the same sort of outcome, though in one a search found only a part of the path. Their r²SCAN+rVV10 barriers and other energies differed by a mean 0.018 eV (under 2%), and by at most 0.05 eV but for two reaction energies (0.13 and 0.28 eV), whose searches probably found different products. The other 2 weren't compared. RPBE has no dispersion term, so can put a state that dispersion binds, as it does a large adsorbed molecule, far too high. The methods' agreement is therefore also counted without it. A value “on a cluster” is a hybrid's on the slab, corrected to the named method on a cluster that is cut from it, and so isn't independent of that hybrid's."], "members": [{"member": "F", "note": "No saddle was found. Its own record lists a doubt. A search for the etchant's first reaction there has a record of its own. Its path was found by leading the etchant in along one line, and a free one may react elsewhere first.", "r²SCAN+rVV10": 0.0}, {"member": "Br", "note": "Its own record lists a doubt. Its saddle is very loose, or another motion's. Its path was found by leading the etchant in along one line, and a free one may react elsewhere first.", "r²SCAN+rVV10": 0.24, "HSE06-D3(BJ)": 0.28, "rev-vdW-DF2": 0.19, "RPBE": 0.45, "ωB97M-V on a cluster": 0.3}]}, {"quantity": "the reaction energy, in eV", "methods_and_checks": ["Plane-wave PAW DFT on slabs in VASP 6.6.1, with no zero-point terms. A learned potential proposed the structures, r²SCAN+rVV10 converged them, and any other method is a single point on those. For five abstractions of H from silanes and germane by H or Br atoms in the gas, whose measured activation energies are 0.03 to 0.22 eV, r²SCAN+rVV10 and HSE06-D3(BJ) gave no barrier, and CCSD(T) on r²SCAN+rVV10's paths was 67% too low, so all missed our mark. The highest step of one atom's removal didn't predict the measured activation energies of eight whole etches of Si and SiO₂, and missed our mark. Three of those, all by halogens or their atoms, had a stage for which no path to a stable product was found, and the other five were off by 0.8 eV on average (about 80%). These checks, and any counts of repeated searches, are from calculations in our DFT code, another code. The quickest 26 of 28 steps that were searched afresh in both codes had the same sort of outcome, though in one a search found only a part of the path. Their r²SCAN+rVV10 barriers and other energies differed by a mean 0.018 eV (under 2%), and by at most 0.05 eV but for two reaction energies (0.13 and 0.28 eV), whose searches probably found different products. The other 2 weren't compared. RPBE has no dispersion term, so can put a state that dispersion binds, as it does a large adsorbed molecule, far too high. The methods' agreement is therefore also counted without it. A value “on a cluster” is a hybrid's on the slab, corrected to the named method on a cluster that is cut from it, and so isn't independent of that hybrid's."], "members": [{"member": "F", "note": "Its own record lists a doubt. A search for the etchant's first reaction there has a record of its own.", "r²SCAN+rVV10": -1.08, "HSE06-D3(BJ)": -0.9, "rev-vdW-DF2": -1.26, "RPBE": -0.97, "ωB97M-V on a cluster": -1.03}, {"member": "Br", "note": "Its own record lists a doubt.", "r²SCAN+rVV10": -0.64, "HSE06-D3(BJ)": -0.51, "rev-vdW-DF2": -0.91, "RPBE": -0.49}], "agreement": {"margin": 0.03, "all methods but RPBE and ωB97M-V on a cluster": {"on_each_member's_sign": {"agree": 2, "disagree": 0}, "on_each_pair's_order": {"agree": 1, "disagree": 0}}, "all methods": {"on_each_member's_sign": {"agree": 2, "disagree": 0}, "on_each_pair's_order": {"agree": 1, "disagree": 0}}, "HSE06-D3(BJ) against r²SCAN+rVV10": {"on_each_member's_sign": {"agree": 2, "disagree": 0}, "on_each_pair's_order": {"agree": 1, "disagree": 0}, "mean_difference": 0.155, "mean_absolute_difference_as_percent_of_the_mean_size": 18.0, "mean_absolute_difference_in_changes_between_members_as_percent_of_their_mean_size": 11.4}, "rev-vdW-DF2 against r²SCAN+rVV10": {"on_each_member's_sign": {"agree": 2, "disagree": 0}, "on_each_pair's_order": {"agree": 1, "disagree": 0}, "mean_difference": -0.225, "mean_absolute_difference_as_percent_of_the_mean_size": 26.2, "mean_absolute_difference_in_changes_between_members_as_percent_of_their_mean_size": 20.5}, "RPBE against r²SCAN+rVV10": {"on_each_member's_sign": {"agree": 2, "disagree": 0}, "on_each_pair's_order": {"agree": 1, "disagree": 0}, "mean_difference": 0.13, "mean_absolute_difference_as_percent_of_the_mean_size": 15.1, "mean_absolute_difference_in_changes_between_members_as_percent_of_their_mean_size": 9.1}}}]}